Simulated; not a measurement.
{"formula": "Sc3Mg3Pt2", "space_group": "P-62m", "property": "orbital make-up of the electronic states", "method": {"name": "r²SCAN, with Löwdin's projections of the states", "program": "our DFT code", "known_error": "In our tests on 61 crystals, our DFT code and VASP agreed within 0.05 eV on a centre and 1 point on a share nine times in ten, but another choice of orbitals often changes a share by 10 to 60% of itself, and typically moves a centre by 0.1 eV, or by 0.3 for an early metal's d and 0.7 for a metal's p."}, "notes": ["Our DFT code projects the states on free atoms' orbitals, made orthogonal by Löwdin's method, and our own script averages over energy, so counts and shares are approximate.", "A shell's centre is the mean energy of the middle 80% of its filled states, over all its element's atoms, and its marks are the means around their 10% and 90% points. Its count includes its share of the bonds, so a formally empty shell has one too.", "Energies are from the Fermi level, and states are counted down to −12 eV, or −17 for Sc 3d. A shell may have gaps between its marks, so its centre is a mean and needn't be a level. Weight in a distant band can pull a mark far out, and the centre too.", "Densities of states are of both spins, and are converged to about 5%, except beside narrow peaks and in dips. Those at the Fermi level are averaged over about 0.1 eV, so beside a steep edge they take in its tail.", "The d shell of Sc is wide enough to take in part of the neighbours' states, so its weight in the filled states and at the Fermi level can be too high.", "These states are calculated without spin–orbit coupling, which would split Pt 5d."], "caution": "Some of these results are doubtful; see the notes after them.", "structure": {"cell": {"a": 7.488, "c": 3.365}, "sites": [["Sc", "3f", 0.4287, 0, 0], ["Mg", "3g", 0.7675, 0, 0.5], ["Pt", "2d", "1/3", "2/3", 0.5]], "relaxed_in": "r²SCAN", "starting_structure": "a calculated one, made by putting other elements into a structure from the Materials Project or the Crystallography Open Database and relaxing it with the learned potential PET-OMat"}, "values": {"filled_shells": {"Sc 3d": {"electrons_per_atom": 2.0, "centre_eV": -2.03, "lower_mark_eV": -4.4, "upper_mark_eV": -0.3}, "Pt 5d": {"electrons_per_atom": 9.1, "centre_eV": -3.73, "lower_mark_eV": -4.5, "upper_mark_eV": -2.6}}, "states_at_the_fermi_level_per_eV_per_atom": 0.64, "mean_states_per_eV_per_atom_in_ranges_from_the_fermi_level": {"−1.5 to 0 eV": 0.52, "−0.3 to 0 eV": 0.5, "0 to 0.3 eV": 0.68, "0 to 1.5 eV": 0.74}, "shares_at_the_fermi_level_percent": {"Sc 3d": 53, "Pt 5d": 5, "the rest": 42}, "states_at_the_fermi_level_per_eV_per_atom_of_its_element": {"Sc 3d": 0.91, "Pt 5d": 0.12}}, "ground_state": {"method": "r²SCAN", "program": "our DFT code", "energy_above_hull_meV_per_atom": 25, "magnetic_order": "none"}, "notes_on_the_results": {"notes": ["Within 1.5 eV of the Fermi level the density of states, per eV and atom and averaged over about 0.1 eV, is highest (1.18) at +1.45 eV. Within 1.5 eV of the Fermi level it is lowest (0.29) at −1.05 eV.", "The rest of the states lies in shells that aren't named, such as most elements' outer s, or in no orbital, as between the atoms. At the Fermi level it is so large that the named shells are a poor description. Most metals' empty p shells aren't projected on, so their neighbours' counts and shares take in part of that weight."]}, "run_times": {"this_property": ["Our DFT code, r²SCAN single point with density of states (8 atoms, 396 k-points, 2,000-point k-mesh for the density of states): 53 s on 4 vCPUs (AMD EPYC)."]}}